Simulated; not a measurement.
{"formula": "Pb5Zr3Ti2O15", "space_group": "R3m", "property": "effective masses", "method": {"name": "r²SCAN without spin–orbit coupling or phonons, as the bare bands' conductivity masses, averaged over each edge's carriers at 300 K", "program": "The DFT code and BoltzTraP2 26.3.1"}, "notes": ["A carrier's mass is the harmonic mean over directions.", "The distance to the next band is the least at one k-point, among the states within 0.1 eV of the edge.", "Spin–orbit coupling on its heavy atoms can change the masses markedly.", "Coordinates of k are in the reciprocal axes of the conventional cell.", "The remaining notes are on the crystal's structure and ground state.", "In a wide-gap oxide of Ti, V, Nb, Ta, Mo or W, the gap in r²SCAN is typically 0 to 15% below the measured edge of absorption, by our tests.", "With spin–orbit coupling a gap in r²SCAN is usually too narrow, so it needn't be nearer the real one than the gap without."], "caution": "Some of these results are doubtful; see the notes after them.", "values": {"electron_mass_mₑ": 5.1, "electron_masses_by_direction_mₑ": {"in the ab plane": 3.6, "along c": 26}, "electron_density_of_states_mass_mₑ": 14, "effective_density_of_conduction_states_at_300_K_per_cm3": 1.2e+21, "conduction_bottom_at": "zone-boundary point k = (0.5, 0, 0.5)", "distance_to_the_next_conduction_band_eV": 0.0, "hole_mass_mₑ": 0.85, "hole_masses_by_direction_mₑ": {"in the ab plane": 0.76, "along c": 1.1}, "hole_density_of_states_mass_mₑ": 2.2, "effective_density_of_valence_states_at_300_K_per_cm3": 8.4e+19, "valence_top_at": "zone-boundary point k = (0.5, 0, 0.5)", "distance_to_the_next_valence_band_eV": 0.31}, "structure": {"cell": {"a": 5.77, "c": 35.955}, "sites": [["Pb", "3a", 0, 0, 0], ["Pb", "3a", 0, 0, 0.1932], ["Pb", "3a", 0, 0, 0.3977], ["Pb", "3a", 0, 0, 0.5971], ["Pb", "3a", 0, 0, 0.7919], ["Zr", "3a", 0, 0, 0.2868], ["Zr", "3a", 0, 0, 0.6895], ["Zr", "3a", 0, 0, 0.8849], ["Ti", "3a", 0, 0, 0.0899], ["Ti", "3a", 0, 0, 0.487], ["O", "9b", 0.1657, 0.8343, 0.511], ["O", "9b", 0.1689, 0.8311, 0.1141], ["O", "9b", 0.1742, 0.8258, 0.9124], ["O", "9b", 0.1749, 0.8251, 0.315], ["O", "9b", 0.177, 0.823, 0.7174]], "relaxed_in": "r²SCAN", "starting_structure": "a calculated one from the Materials Project"}, "ground_state": {"method": "r²SCAN", "program": "dft", "energy_above_hull_meV_per_atom": 38, "magnetic_order": "none"}, "notes_on_the_results": {"notes": ["The remaining notes are on the crystal's structure and ground state.", "Another structure of this formula, one from the Materials Project in space group Cm, lies 7 meV per atom below the crystal."], "on_the_method": {"known_error": "We have no test on bands as narrow as its electrons', whose masses depend strongly on the functional, and whose real carriers often hop as small polarons."}}, "run_times": {"this_property": ["r²SCAN single point with band energies, 5 runs (25 atoms, 32 k-points): from 19 s (bands at 28 k-points) to 78 s (bands at 320 k-points) on 16 vCPUs (AMD EPYC), summing to 4.4 min.", "BoltzTraP2, band interpolation and Boltzmann transport (25 atoms, 7 bands, 324 irreducible k-points): 6 s on 4 vCPUs (Intel Xeon).", "Together these used 71 vCPU-minutes."]}}